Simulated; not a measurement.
{"fragment": "SiClF", "formula": "SiClF", "face": "NbSi₂(10-12)", "about": "Part of a network of reactions for the thermal atomic layer deposition of NbSi2 on itself. The slab was cut from the crystal at rev-vdW-DF2's lattice (a = 4.810, c = 6.607 Å), and is 7.6 Å thick, with its lowest 52% of atoms held and Si outermost. In rev-vdW-DF2 it had the lowest surface energy, by only 1 to 3%, of 24 endings of 6 low-index faces that aren't polar, each in its smallest cell, at chemical potentials midway between those of the film's equilibria with its two neighbouring solids. In rev-vdW-DF2's tests of this slab with Cl, CO and an adatom, a finer k-mesh than the energies' moved an energy of adsorption by up to 0.006 eV (0.5%), a wider cell (where the site was the same) by 0.01 eV (1.0%), and more held layers by 0.03 eV (2.5%), where the percentages are of those energies' mean size.", "method": "Plane-wave PAW DFT. rev-vdW-DF2 made the structures and vibrations, from starts that learned potentials proposed, and r²SCAN+rVV10, optB88-vdW and RPBE are single points on those structures. optB88-vdW is close kin to rev-vdW-DF2, so their agreement shows little, and RPBE has no dispersion, so it binds large fragments too weakly. A star marks what is adsorbed. Each fragment is alone in its cell on a clean face, where a film that grows is crowded and rough. Energies are electronic, with no zero-point energy unless they say so. The slab is Nb27Si60, with its lowest 45 atoms held, in a cell of 1.53 nm² by 25 Å, with a dipole correction. Its k-mesh is 2×2 shifted for structures and 3×3 shifted for energies, which are extrapolated from a Gaussian smearing of 0.2 eV. Each energy had a search for lower electronic states. rev-vdW-DF2's also tested for a magnet, and the other methods have spin only where it found one. Free molecules and solids were relaxed in rev-vdW-DF2 too, in cells and meshes of their own, and each method has one cutoff for them and the slab. Atoms count as bonded within 1.22 times the sum of their covalent radii plus 0.1 Å, and hollows of different stacking aren't told apart. Wavenumbers are with the slab held still, so by the reduced mass the stretch of a bond to one of its atoms is too low, by up to about half where that atom is much the lighter.", "search": "The learned potential PET-MAD relaxed 112 starts, which were made by docking it at random sites. It then tried 64 changes to the lowest. Another learned potential relaxed 144 more starts. DFT relaxed 5 of the proposed structures.", "known_errors": ["Against 9 binding energies of H, O and small molecules on Ru, Rh and Ir, derived from measurements, the mean absolute error was 0.33 eV (29% of the mean size) in rev-vdW-DF2, 0.49 (43%) in r²SCAN+rVV10, 0.33 (29%) in optB88-vdW and 0.29 (25%) in RPBE. In rev-vdW-DF2, all of them were too strong. RPBE's error is mostly that of NH₃ and two alkanes, which it binds too weakly or not at all. In rev-vdW-DF2, 7 differences between them of over 0.2 eV (0.61 on average) were 25% off, and 100% had the right sign. So rev-vdW-DF2 missed our pass mark (0.2 eV and 25%, with differences under 50% off and 85% right in sign). Trends between faces are barely tested. No measured case had a halogen, a precursor or a large ligand, or was on Mo or a compound.", "A random 75 early fragments were searched again, about three times as hard and from another seed. In rev-vdW-DF2 that found a state over 0.1 eV lower (3% of a mean formation energy) in 6 of them, by at most 0.8 eV. The larger ones among them had had about 50 to 65 starts on PET-MAD, where later ones have 112."], "first_starts_that_became_something_else_on_PET-MAD": {"SiF* + Cl*": 12, "SiCl* + F*": 6}, "formation_energy_eV": {"reaction": "HF(g) + SiH4(g) + HCl(g) → SiClF* + 3 H2(g)", "rev-vdW-DF2": -2.55, "r²SCAN+rVV10": -2.61, "optB88-vdW": -2.59, "RPBE": -1.88, "range": "0.73 eV, 30% of their mean size (0.06 eV without RPBE)", "signs": "agree"}, "in_rev-vdW-DF2": {"bonded": "Si to 1 Nb and 1 Si", "bonds_to_the_slab_Å": {"Si2–Nb(s)": [2.51], "Si2–Si(s)": [2.61]}, "own_bonds_Å": {"F1–Si2": 1.61, "Si2–Cl3": 2.07}, "bader_charge_e": -0.18, "bader_charges_e": {"F1": -0.86, "Si2": 1.41, "Cl3": -0.73}, "work_function_eV": {"clean": 4.98, "with_it": 5.11}, "d_band_centre_of_the_bonded_atoms_when_clean_eV": 0.64, "largest_move_of_a_slab_atom_Å": 0.1, "wavenumbers_cm-1": "21 50 71 118 173 198 286 521 823", "poses_and_their_eV_above_it_on_the_structures_mesh": [["Si to 1 Nb and 1 Si", 0.0], ["Si to 2 Nb and 1 Si; Cl to 1 Nb", 0.06], ["Si to 1 Nb and 1 Si", 0.1], ["F to 1 Nb; Si to 2 Nb and 2 Si", 0.12]], "structure_Å": "F1 0.00 0.00 2.52; Si2 0.77 -1.13 1.67; Cl3 1.08 -2.62 3.08; Nb(s) 1.52 -1.03 -0.72; Si(s) -0.87 -2.24 -0.02"}, "run_times": ["a search for a fragment's poses with the learned potential PET-MAD (90 atoms): 386 s on 16 vCPUs (AMD EPYC).", "relaxations with a learned potential, and not DFT (90 atoms): 22 s on one shared H100.", "rev-vdW-DF2 relaxation of a slab, 6 runs (87 to 90 atoms): 33 to 198 s each on 16 vCPUs (AMD EPYC).", "rev-vdW-DF2 single point on a slab, with a search for lower electronic states, 3 runs (87 to 90 atoms): 16 to 329 s each on 16 vCPUs (AMD EPYC).", "r²SCAN+rVV10 single point on a slab, with a search for lower electronic states, 2 runs (87 to 90 atoms): 89 to 189 s each on 16 vCPUs (AMD EPYC).", "optB88-vdW single point on a slab, with a search for lower electronic states, 2 runs (87 to 90 atoms): 48 to 60 s each on 16 vCPUs (AMD EPYC).", "RPBE single point on a slab, with a search for lower electronic states, 2 runs (87 to 90 atoms): 24 to 51 s each on 16 vCPUs (AMD EPYC).", "rev-vdW-DF2 force constants of an adsorbate by finite differences in the DFT code (90 atoms): 319 s on 16 vCPUs (AMD EPYC)."]}